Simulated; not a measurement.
{"formula": "CsVF4", "space_group": "P2/c", "property": "dielectric response", "method": {"name": "r²SCAN+U (U = 1 eV on V) finite displacements for the vibrations and the Born charges, by forces and Berry phases, and HSE06 perturbation theory for the electronic permittivity, at 0 K, in its magnetic order", "program": "dft", "known_error": "In our tests of this method on magnetic insulators in which HSE06 gave a value, most of them with a U, the electronic permittivity was typically 5% from the measured one (12 crystals, whose mean errors reached 10%), and the static one typically 7% (15, many measured at room temperature, whose mean errors reached 21%)."}, "notes": ["Perturbation theory here doesn't take r²SCAN with spin, so the electronic permittivity is HSE06's, on the same structure.", "The indices and the reflectance, at normal incidence, hold well below the gap and above the vibrations, and the polarisability is by Clausius and Mossotti's relation. A single permittivity is a mean over directions, and the single index and the reflectance follow from the mean electronic permittivity. The principal indices are listed lowest first, and the birefringence is their spread.", "Tensors have x along a and y in the plane of a and b, and a Born tensor is that of the atom at its site's listed position, with a row for each direction of the field. An element's sites are numbered in the structure's order.", "The listed frequencies are harmonic, at Γ and transverse, with each degenerate set given once. Stability away from Γ wasn't calculated.", "The remaining notes are on the crystal's structure and ground state.", "In our tests on five chlorides and bromides, the gap in r²SCAN with a U was up to 1.5 eV too narrow. We have tested no fluoride, whose gap may be several eV too narrow.", "r²SCAN+U can choose the wrong magnetic order, or give one to a crystal that really has none.", "With a U, an order of the d orbitals can distort a crystal far more than it really does."], "caution": "The crystal's structure or ground state is in some doubt; see the notes after the results.", "structure": {"cell": {"a": 7.757, "b": 6.568, "c": 10.971, "beta": 134.73}, "sites": [["Cs", "2e", 0, 0.4513, 0.25], ["Cs", "2f", 0.5, 0.5194, 0.25], ["V", "2a", 0, 0, 0], ["V", "2d", 0.5, 0, 0], ["F", "4g", 0.014, 0.2845, 0.9848], ["F", "4g", 0.2066, 0.0284, 0.2451], ["F", "4g", 0.2952, 0.0439, 0.5402], ["F", "4g", 0.4552, 0.2841, 0.987]], "relaxed_in": "r²SCAN+U (U = 1 eV on V)", "starting_structure": "a calculated one from the Materials Project"}, "values": {"static_permittivity": 7.01, "electronic_permittivity": 2.37, "ionic_permittivity": 4.64, "refractive_index": 1.54, "principal_refractive_indices": [1.528, 1.535, 1.553], "birefringence": 0.025, "reflectance_below_the_gap": 0.045, "electronic_polarisability_Å3_per_formula_unit": 7.42, "static_permittivity_tensor": [[6.8, 0, -0.09], [0, 7.43, 0], [-0.09, 0, 6.78]], "electronic_permittivity_tensor": [[2.34, 0, -0.01], [0, 2.41, 0], [-0.01, 0, 2.35]], "born_charges_e": [{"site": "Cs1", "mean": 1.39, "tensor": [[1.35, 0, 0], [0, 1.48, 0], [-0.02, 0, 1.34]]}, {"site": "Cs2", "mean": 1.38, "tensor": [[1.34, 0, -0.01], [0, 1.41, 0], [0, 0, 1.39]]}, {"site": "V1", "mean": 3.5, "tensor": [[3.09, -0.06, 0.03], [0.04, 3.71, 0.06], [-0.29, 0.12, 3.71]]}, {"site": "V2", "mean": 3.5, "tensor": [[3.68, 0.15, -0.25], [0.03, 3.72, -0.02], [0.07, 0.04, 3.09]]}, {"site": "F1", "mean": -1.23, "tensor": [[-0.86, -0.14, 0], [-0.14, -1.89, 0.07], [0.03, 0.07, -0.93]]}, {"site": "F2", "mean": -1.22, "tensor": [[-0.61, 0.07, 0.03], [0.06, -0.68, -0.03], [0.05, -0.04, -2.36]]}, {"site": "F3", "mean": -1.21, "tensor": [[-2.32, 0.06, 0.05], [0.04, -0.7, -0.03], [0.04, -0.02, -0.63]]}, {"site": "F4", "mean": -1.23, "tensor": [[-0.94, 0.16, 0.03], [0.15, -1.89, 0.06], [0, 0.07, -0.85]]}], "infrared_active_frequencies_cm-1": [44, 69, 71, 81, 82, 82, 104, 105, 106, 108, 160, 168, 173, 176, 180, 180, 198, 200, 212, 217, 232, 235, 243, 252, 256, 270, 284, 385, 391, 419, 421, 481, 484, 491, 493, 534, 540, 543, 548], "permittivity_that_each_adds": [0.05, 0.59, 0.55, 0.02, 1.23, 0.01, 0.0, 0.0, 0.05, 0.0, 0.15, 0.0, 0.0, 0.04, 0.0, 0.31, 0.0, 0.04, 0.0, 0.0, 0.0, 0.0, 0.1, 0.01, 0.25, 0.23, 0.01, 0.0, 0.03, 0.01, 0.01, 0.29, 0.0, 0.31, 0.0, 0.0, 0.0, 0.0, 0.35], "other_optical_frequencies_cm-1": [30, 43, 45, 47, 68, 71, 84, 87, 96, 97, 120, 169, 170, 171, 175, 179, 181, 252, 265, 266, 268, 271, 473, 474, 477, 484, 537, 579, 585, 603], "highest_polar_longitudinal_frequency_cm-1": 662}, "ground_state": {"method": "r²SCAN+U", "program": "dft", "energy_above_hull_meV_per_atom": 0, "magnetic_order": "antiferromagnetic", "kind_of_order_is_decided_in_this_method": false}, "notes_on_the_results": {"notes": ["Of the 4.64 that the ions add to the mean permittivity, 1.23 comes from the vibration at 82 cm⁻¹ (kinetic energy 49% Cs, 37% F and 14% V), 0.59 from that at 69 cm⁻¹ (48% Cs, 29% F and 23% V) and 0.55 from that at 71 cm⁻¹ (48% Cs, 28% F and 24% V). The polar vibrations' mean frequency, weighted by what each adds and taken over inverse squares, is 100 cm⁻¹. That leaves out those under 69 cm⁻¹, which together add only 0.05.", "The lowest optical vibration's kinetic energy is 70% Cs and 30% F, and the highest one's 100% F.", "The structure's symmetry forbids piezoelectricity.", "For comparison, the crystal was relaxed again and calculated wholly in PBEsol, with a U of 2.4 eV on V. Its volume there is 1.1% smaller. Its gap on the k-mesh is then 1.83 eV. That gives a mean electronic permittivity of 2.62 and a static one of 8.24, with the lowest vibration at 31 cm⁻¹. That relaxation, and any run in PBEsol with phonons or Berry phases, count in this record's times, but not in its values.", "The remaining notes are on the crystal's structure and ground state.", "The crystal's structure is within 0.1 Å of space group Pmmn.", "The crystal's relaxation began in space group Pmmn with 24 atoms in the primitive cell, and didn't keep that symmetry.", "The magnetic order is undecided, since the lowest states are too close to rank with confidence."]}, "run_times": {"this_property": ["r²SCAN+U finite-difference Γ-point phonons with their ground state (48 atoms, 18 k-points, spin-polarised): 43 min on 16 vCPUs (AMD EPYC).", "r²SCAN+U single point with Berry-phase polarisation, 37 runs (48 atoms, 48 k-points, spin-polarised): 62 s to 2.5 min each on 16 vCPUs (AMD EPYC), summing to 76 min.", "HSE06 single point (48 atoms, 6 k-points, spin-polarised): 2.1 h on 16 vCPUs (AMD EPYC).", "HSE06 DFPT permittivity and Born charges with their ground state (48 atoms, 6 k-points, further k-points of its own for the field's response, spin-polarised): 20 min on 32 vCPUs (AMD EPYC).", "PBEsol+U single point, 2 runs (48 atoms, 16 k-points, spin-polarised): 14 to 19 s each on 16 vCPUs (AMD EPYC).", "PBEsol+U search for the lowest filling of the orbitals (48 atoms, 4 k-points, spin-polarised, light settings): 3.7 min on 4 vCPUs (AMD EPYC).", "PBEsol+U relaxation, 2 runs (48 atoms, spin-polarised): 48 s (16 k-points, 9 steps) and 58 s (60 k-points, 2 steps) on 16 vCPUs (AMD EPYC).", "PBEsol+U single point with band energies, 2 runs (48 atoms, 60 k-points, spin-polarised): 57 s (bands at 29 k-points) and 60 s (bands at 20 k-points) on 16 vCPUs (AMD EPYC).", "PBEsol+U DFPT Γ-point phonons, permittivity and Born charges with their ground state (48 atoms, 18 k-points, further k-points of its own for the field's response, spin-polarised): 36 min on 16 vCPUs (AMD EPYC).", "Together these used 87 vCPU-hours."]}}